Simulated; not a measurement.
{"formula": "Ca3Th2ZrP6", "space_group": "C2/m", "property": "Bader charges", "method": {"name": "r²SCAN, with Bader's analysis of the density", "program": "our DFT code", "known_error": "In our tests on over 100 crystals, our DFT code's and VASP's mean charges of an element differed by 0.01 e in the median, and by about 0.3 e at most, in perchlorates, where our DFT code's match a calculation with all the electrons."}, "notes": ["A Bader charge is not an oxidation state: in a salt it's usually smaller, and in an alloy it also counts how the atoms share the space.", "Our own script averages the atoms' charges, and gives any maximum of the density on a bond between two like atoms of a non-metal or metalloid to those atoms.", "The values leave out spin–orbit coupling."], "caution": "The crystal's structure or ground state is in some doubt; see the notes after the results.", "values": {"mean_charges_e": {"Ca": 1.45, "Th": 2.08, "Zr": 1.95, "P": -1.75}, "mean_basin_volumes_Å3": {"Ca": 13.9, "Th": 21.7, "Zr": 14.4, "P": 32.0}}, "structure": {"cell": {"a": 7.09, "b": 12.283, "c": 7.102, "beta": 109.5}, "sites": [["Ca", "2a", 0, 0, 0], ["Ca", "4g", 0, 0.3321, 0], ["Th", "4h", 0, 0.1665, 0.5], ["Zr", "2d", 0, 0.5, 0.5], ["P", "4i", 0.2605, 0, 0.7324], ["P", "8j", 0.2367, 0.3411, 0.7336]], "relaxed_in": "r²SCAN", "starting_structure": "a calculated one from the Alexandria database"}, "ground_state": {"method": "r²SCAN", "program": "our DFT code", "energy_above_hull_meV_per_atom": 25, "magnetic_order": "none"}, "notes_on_the_results": {"notes": ["The remaining notes are on the crystal's structure and ground state.", "In r²SCAN, a gap as narrow as this crystal's is often half the real one, or less."]}, "run_times": {"this_property": ["Our DFT code, r²SCAN single point with Bader charges (12 atoms, 135 k-points): 42 s on 4 vCPUs (Intel Xeon)."]}}